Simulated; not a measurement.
{"formula": "SrCa3IrO6", "space_group": "C2", "property": "Bader charges", "method": {"name": "r²SCAN, with Bader's analysis of the density", "program": "our DFT code", "known_error": "In our tests on over 100 crystals, our DFT code's and VASP's mean charges of an element differed by 0.01 e in the median, and by about 0.3 e at most, in perchlorates, where our DFT code's match a calculation with all the electrons."}, "notes": ["Sites are numbered by element in the order of the structure's list, and are given only where an element's atoms differ by 0.05 e or more.", "A Bader charge is not an oxidation state: in a salt it's usually smaller, and in an alloy it also counts how the atoms share the space.", "Our own script averages the atoms' charges, and gives any maximum of the density on a bond between two like atoms of a non-metal or metalloid to those atoms.", "The values leave out spin–orbit coupling.", "The remaining notes are on the crystal's structure and ground state.", "The magnetic orders were compared without spin–orbit coupling, which is strong on Ir, and can change which is lowest.", "r²SCAN can choose the wrong magnetic order, or give one to a crystal that really has none."], "caution": "The crystal's structure or ground state is in some doubt; see the notes after the results.", "values": {"mean_charges_e": {"Sr": 1.58, "Ca": 1.56, "Ir": 1.59, "O": -1.31}, "charges_of_unlike_sites_e": {"Ca1": 1.59, "Ca2": 1.49, "Ca3": 1.49, "Ca4": 1.58, "Ca5": 1.59}, "mean_basin_volumes_Å3": {"Sr": 15.7, "Ca": 11.9, "Ir": 11.7, "O": 13.8}}, "structure": {"cell": {"a": 9.153, "b": 9.657, "c": 6.613, "beta": 90.58}, "sites": [["Sr", "4c", 0.1855, 0, 0.1335], ["Ca", "2a", 0, 0.3285, 0], ["Ca", "2a", 0, 0.6819, 0], ["Ca", "2b", 0, 0.1802, 0.5], ["Ca", "2b", 0, 0.5343, 0.5], ["Ca", "4c", 0.1826, 0.8577, 0.6359], ["Ir", "4c", 0.2469, 0.6812, 0.2536], ["O", "4c", 0.0639, 0.79, 0.3059], ["O", "4c", 0.0719, 0.0693, 0.7936], ["O", "4c", 0.1236, 0.5092, 0.1778], ["O", "4c", 0.1289, 0.3501, 0.6674], ["O", "4c", 0.2429, 0.751, 0.9609], ["O", "4c", 0.2484, 0.1201, 0.4559]], "relaxed_in": "r²SCAN", "starting_structure": "a calculated one from the Materials Project"}, "ground_state": {"method": "r²SCAN", "program": "our DFT code", "energy_above_hull_meV_per_atom": 31, "magnetic_order": "antiferromagnetic", "kind_of_order_is_decided_in_this_method": false}, "notes_on_the_results": {"notes": ["The remaining notes are on the crystal's structure and ground state.", "The ground state's band edges weren't searched for again with spin–orbit coupling, so its gap with that may be too wide.", "Without a U, the gap in r²SCAN of a compound with moments on an open d shell can be several times too narrow."]}, "run_times": {"this_property": ["Our DFT code, r²SCAN single point with Bader charges (44 atoms, 180 k-points, spin-polarised): 5.5 min on 16 vCPUs (AMD EPYC)."]}}